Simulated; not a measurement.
{"property": "capture of carriers at a defect's level", "host": "β-Ga₂O₃", "formula": "Ga2O3", "space_group": "C2/m", "defect": "N on a site of O", "symbol": "N_O", "level": "(+2/+1)", "lies_on": "site 3 of O's 3 kinds (3 Ga at a mean 1.87 Å in the crystal)", "method": "Every value is calculated by DFT, and not measured, in our plane-wave PAW DFT code. Each is under its method's name: the screened hybrid HSE06; DD-r²SCAN, which is r²SCAN with a share of 1/ε∞ = 0.265 of unscreened exact exchange; the middle-range hybrid HISS; or plain r²SCAN, whose gap is too narrow. The cell has 170 sites, on r²SCAN's lattice, with one mean-value k-point and smooth cutoffs centred on 510 eV (HSE06 and HISS) and 540 eV (DD-r²SCAN and r²SCAN). Each charge's start came from a search of many sites, shapes and spins in r²SCAN and HSE06, on an earlier build. HSE06 relaxed those starts. To find two states that a downhill path joins, one charge's structure is then given the other charge and relaxed. Each method relaxed both states at those spins, and followed each along the line through the minima, with closed shells kept unpolarised. Lower electronic states were searched for at both minima's structures, and not at the other points. The points take a looser SCF tolerance than the default, which moved a test's energy by under 0.2 meV. Where the carrier leaves its orbital on the defect, the difference of the two curves is extended as a straight line. Levels have Kumagai and Oba's correction (Phys. Rev. B 89, 195205), and count from that method's own band edges. The ions beyond the cell are added, as a second vibration that a point charge displaces, to the relaxation energies, Huang–Rhys factors, light, barriers and cross-sections. Cross-sections follow Alkauskas, Yan and Van de Walle (Phys. Rev. B 90, 075202), on each method's anharmonic curves. All take HSE06's electron–phonon coupling with the bands within 26 meV of the edge, uncorrected for the cell's charge, and a point charge's Sommerfeld factor at HSE06's harmonic mean mass. That analysis is by our own code. There is no spin–orbit coupling, dispersion term, vibrational entropy or narrowing of the gap by vibrations.", "lab_check": {"result": "This kind missed most of the marks that were set before it was compared with measurements. Only its levels passed. The figures are HSE06's, mostly for Si, Ge and GaN, and no gate oxide or silicon nitride was checked.", "levels": "Passed in HSE06 and DD-r²SCAN, and missed in the other two. 55 of 57 were found, and missed by 0.13 eV on average (10% of the gap), and by up to 0.67. DD-r²SCAN's missed by 0.13, HISS's by 0.18 and r²SCAN's by 0.28. Differences within a host missed by 0.14 eV, which is 90% of their mean size, though those over 0.2 eV had the right sign in 93% of pairs. The only three in oxides (Ga₂O₃ and ZnO) were all about 0.4 eV too shallow (34 to 71% of their depth). HSE06's gaps of GaN and AlN are 8% too narrow, and the other hybrids' 5 to 16% too wide. Oxides' gaps may be further off.", "relaxation_energies": "Missed. 20 were too large by 0.17 eV on average (53% of the measured mean), as an offset and not a factor, and the other hybrids' were larger still. In GaN about 0.07 eV of that comes from how the measured ones are defined. Changes within a host were good to 28%, and those over 0.1 eV had the right sign in 96% of pairs. Ten phonon energies were 37% too low, largely as they leave out the ions beyond the cell.", "light": "Missed. All 16 energies were too low, by 0.45 eV on average (17%; DD-r²SCAN's missed by 12% and HISS's by 11%) and by up to 1.3 in ZnO, though changes over 0.2 eV within a host all had the right sign. Ten widths in GaN were within 11% on average, but their order was unreliable.", "cross_sections": "Missed badly. 30 of 44 got a value. The 16 that release under three times their relaxation energy were off by a median factor of 10, and by up to 10⁵. The other 14 were off by a median factor of about 6,000, and by up to 10¹⁰ or more, nearly all too low, as were all 7 at attractive centres.", "barriers": "Missed. The cross-sections' own had a value for only 11, which missed by 0.02 eV on average, or as much as their size. Of the 16 classical barriers on the curves, 8 were under 0.1 eV, and the rest were 0.12 to 2.3 eV. So a high barrier or a small cross-section here doesn't show that the real capture is slow."}, "known_error": "A random sample, of 69 levels of 25 defects, was repeated in HSE06 in a cell about twice as large, at one k-point. In gaps over 2 eV the levels moved by 0.3% of the gap on average, the relaxation energies by 1.5% of their mean and the barriers by 5% of theirs. In narrower gaps those were 1.3%, 7% and 27%, the last mostly in a few cases. Cross-sections typically moved under twofold, but at worst by over 10⁵ (in Ge). By the later, fuller set of those repeats, about one in nine distances between the minima, and one in seven Huang–Rhys factors, moved by 10% or more. Searching 26 crossings in all coordinates changed their barriers by about 20% of their mean, and lowered 5 by over 0.1 eV. In a small cell, VASP's HSE06 repeated 172 sums of the two relaxation energies to 0.3% of their mean in the wider gaps, and to 0.5% in the narrower. In one more it ended in another electronic state, and was 55% higher. A barrier that rests on an extended curve is rough. Searching 61 defects again, with three times the random moves, found a lower state at 7 of their 183 stable charges (4%).", "definitions": "Q is the mass-weighted distance along the straight line from the higher charge's minimum (x = 0) to the lower's (x = 1). A charge's relaxation energy is its energy at the other's structure above its own minimum. Its phonon energy is from the cell's curvature along Q about that minimum, and its Huang–Rhys factor counts the phonons in its relaxation. A barrier on the curves is the least classical energy at which the two states meet, with the carrier at its band's edge. Tunnelling or a crossing off the line can make a real activation energy far lower, and a repulsive centre's field adds to it. Marcus's is (released − λ)²/4λ, for the mean relaxation energy λ, where the two are within twofold. A capture is inverted if it releases more than the final charge's relaxation energy. Light's energies are vertical ones, between the level and that band's edge. They're given where they lie in the gap and both charges keep the carrier on the defect, and don't show that it glows. A width is at half height, for a Gaussian. It takes one vibration along the line for all those in the cell, and so is narrower than they would give wherever soft and stiff ones both take part. A cross-section is for direct capture by many phonons alone, into one final structure, and is the coefficient over √(3kT/m), with the density-of-states mass. It leaves out capture through excited or hydrogen-like states, other vibrations, Auger capture and light, so a real one can be far larger. The carrier is taken to be in its band, though many oxides trap holes by themselves. A host's atom between the sites, with an empty site beside it, has sometimes just swung aside by about 1 Å, with its bonds whole. A small v is a vacancy.", "notes_with_values_in_HSE06_unless_they_name_another_method": ["In this host HSE06 traps a hole with no defect, about 0.24 eV from its band's edge. So a defect binds one only by as much as its level is deeper than that.", "Some of these results are doubtful; see the notes after them."], "band_gap_eV": {"HSE06": 4.21, "DD-r²SCAN": 5.54, "HISS": 5.39, "r²SCAN": 3.02}, "level_above_valence_band_eV": {"HSE06": -0.07, "DD-r²SCAN": 0.71, "HISS": 0.54}, "distance_between_the_minima_u½Å": {"HSE06": 2.77, "DD-r²SCAN": 2.96, "HISS": 3.05}, "longest_move_of_an_atom_Å": {"HSE06": 0.2, "DD-r²SCAN": 0.22, "HISS": 0.22}, "part_of_each_relaxation_energy_from_ions_beyond_the_cell_eV": 0.3, "states": [{"charge": 2, "net_spin_μB": 1, "structure_in_HSE06": "One N lies 0.61 Å from a 3-fold site of O, with 1 O at 1.51 Å and 3 Ga at 1.96 to 2.04 Å.", "relaxation_is_a_rough_one_from_an_extended_curve_in": "HSE06 and DD-r²SCAN", "relaxation_energy_eV": {"HSE06": 0.99, "DD-r²SCAN": 1.28, "HISS": 1.1}, "phonon_energy_meV": {"HSE06": 29, "DD-r²SCAN": 31, "HISS": 31}, "Huang_Rhys_factor": {"HSE06": 28.0, "DD-r²SCAN": 36.0, "HISS": 29.0}}, {"charge": 1, "net_spin_μB": 0, "structure_in_HSE06": "One N lies 0.60 Å from a 3-fold site of O, with 1 O at 1.51 Å and 3 Ga at 1.96 to 2.05 Å.", "relaxation_energy_eV": {"HSE06": 1.36, "DD-r²SCAN": 1.53, "HISS": 1.6}, "phonon_energy_meV": {"HSE06": 36, "DD-r²SCAN": 37, "HISS": 37}, "Huang_Rhys_factor": {"HSE06": 33.0, "DD-r²SCAN": 37.0, "HISS": 39.0}}], "electron_capture": {"reaction": "N_O(+2) + e⁻ → N_O(+1)", "centre": "attractive", "energy_released_eV": {"HSE06": 4.28, "DD-r²SCAN": 4.83, "HISS": 4.85}, "Marcus's_barrier_eV": {"HSE06": 2.05, "DD-r²SCAN": 2.09, "HISS": 2.27}, "emitted_light_eV": {"HSE06": 2.92, "DD-r²SCAN": 3.3, "HISS": 3.25}, "its_width_at_0_K_eV": {"HSE06": 0.59, "DD-r²SCAN": 0.6, "HISS": 0.61}, "doubts_on_the_cross_section": "In HSE06 the capture releases over three times its relaxation energy, where one vibration gives far too little, and other routes usually take over. The coupling along the line is very weak, as it is where symmetry forbids it, so other vibrations, or a band just past the edge, may carry the capture. An attractive centre often captures much faster through its hydrogen-like states.", "direct_multiphonon_cross_section_at_300_K_cm²": {"HSE06": "under 1e-24", "DD-r²SCAN": "under 1e-24", "HISS": "under 1e-24"}, "in_HSE06": {"coupling_eV_per_u½Å": 0.0005, "coupling_taken_at": "N_O(+2)", "Sommerfeld_factor_at_300_K": 15.0}}, "hole_capture": {"reaction": "N_O(+1) + h⁺ → N_O(+2)", "centre": "repulsive", "energy_released_eV": {"HSE06": -0.07, "DD-r²SCAN": 0.71, "HISS": 0.54}, "barrier_rests_on_an_extended_curve_in": "HSE06 and DD-r²SCAN", "barrier_on_the_curves_eV": {"DD-r²SCAN": 0.08}, "Marcus's_barrier_eV": {"HSE06": 0.33, "DD-r²SCAN": 0.08, "HISS": 0.12}, "absorbed_light_that_frees_the_carrier_eV": {"HSE06": 1.29, "DD-r²SCAN": 2.24, "HISS": 2.14}, "doubts_on_the_cross_section": "A point charge overstates the repulsion of so heavy or weakly screened a carrier.", "direct_multiphonon_cross_section_at_300_K_cm²": {"HSE06": 3.5e-24, "DD-r²SCAN": 7.9e-20, "HISS": 4.2e-21}, "its_range_among_the_hybrids_in_decades": 4.4, "in_HSE06": {"coupling_eV_per_u½Å": 0.048, "coupling_taken_at": "N_O(+2)", "Sommerfeld_factor_at_300_K": 1.4e-05, "coefficient_at_300_K_cm³_per_s": 2.1e-17, "cross_section_cm²": {"150 K": "under 1e-24", "450 K": 5.5e-22}}}, "agreement_between_methods": {"the_level_lies": {"outside the gap": "HSE06", "in the gap's lower half": "DD-r²SCAN and HISS"}, "the_lower_barrier_on_the_curves_is": {"the hole's": "HSE06, DD-r²SCAN and HISS"}, "the_electron's_capture_is": {"inverted": "HSE06, DD-r²SCAN and HISS"}, "the_hole's_capture_is": {"not inverted": "HSE06, DD-r²SCAN and HISS"}, "range_of_λ_among_the_hybrids_as_percent_of_its_mean": 17}, "atoms_in_HSE06": {"orbital_that_takes_the_carrier": "By Löwdin's projections at x = 0.5 and one k-point, which can make like atoms differ, it has 60% on O3 (mostly p), and 15% on the half of the atoms that is furthest from the defect.", "bonds_and_near_distances_that_change_most_Å_from_+2_to_+1": ["Ga6–O3 2.130 → 1.942", "Ga4–O3 2.100 → 1.930", "Ga5–O3 1.946 → 1.832", "Ga6–O4 1.966 → 2.078", "Ga4–O2 1.964 → 2.064", "O5–Ga7 2.151 → 2.077"], "columns": "atom | place at x = 0, in Å from the defect's middle | move to x = 1, in Å | moments at x = 0 and 1, in μB | Bader charges likewise", "nearest_atoms": ["N1 | 0.00 0.00 0.00 | 0.00 0.00 -0.01 | 0.00 0.00 | -0.91 -0.92", "O1 | -0.32 0.01 1.48 | 0.00 -0.01 0.00 | 0.00 0.00 | -0.94 -0.94", "Ga1 | -0.92 -1.53 -0.81 | -0.01 0.00 0.00 | 0.00 0.00 | 1.91 1.91", "Ga2 | -0.93 1.53 -0.81 | 0.00 0.00 0.00 | 0.00 0.00 | 1.92 1.91", "Ga3 | 2.03 0.03 -0.23 | 0.00 -0.03 0.00 | 0.00 0.00 | 2.00 2.00", "O2 | 1.89 -1.56 1.18 | 0.00 -0.01 -0.04 | 0.00 0.00 | -1.34 -1.34", "Ga4 | 1.98 -2.97 -0.18 | 0.02 -0.09 -0.10 | 0.01 0.00 | 2.06 2.05", "O3 | 2.26 -4.56 -1.52 | 0.06 -0.01 0.08 | 0.81 0.00 | -0.79 -1.34", "Ga6 | 1.96 -6.18 -0.17 | 0.02 0.10 -0.11 | 0.01 0.00 | 2.05 2.05", "O5 | 3.85 -6.06 0.38 | 0.02 -0.03 0.03 | 0.01 0.00 | -1.34 -1.34", "Ga7 | 3.71 -7.62 1.85 | -0.01 0.02 -0.03 | 0.00 0.00 | 2.05 2.05"]}, "curves_in_HSE06": {"columns": "x | Q in u½Å | the cell's energy in eV above its own minimum, of N_O(+2) | of N_O(+1). Brackets mark a point that the curve leaves out, as one charge's electrons are changing their state there or before it, and a dash one that wasn't obtained.", "points": ["-1.83 | -5.06 | 2.600 | 7.011", "-1.34 | -3.71 | 1.397 | 5.025", "-0.88 | -2.42 | 0.600 | 3.390", "-0.45 | -1.24 | 0.155 | 2.113", "0.00 | 0.00 | 0.000 | 1.065", "0.25 | 0.69 | 0.046 | 0.618", "0.50 | 1.39 | 0.162 | 0.284", "0.75 | 2.08 | (0.263) | 0.073", "1.00 | 2.77 | (0.281) | 0.000", "1.35 | 3.74 | (0.435) | 0.155", "1.68 | 4.65 | (0.878) | 0.618", "2.33 | 6.46 | – | 2.623"]}, "host_crystal": {"primitive_cell_Å": ["0.0000 3.0398 0.0000", "-1.3888 0.0000 5.6410", "6.1283 -1.5199 0.0022"], "supercell_matrix": [[-2, -2, -1], [-4, 1, 0], [1, -1, -2]], "nearest_image_Å": 12.6, "means_over_directions_in_r²SCAN": {"optical_permittivity": 3.78, "static_permittivity": 11.0, "mean_longitudinal_optical_phonon_meV": 80}, "masses_of_one_band_and_valley_in_HSE06": {"electron": {"density_of_states": 0.27, "harmonic_mean": 0.27}, "hole": {"density_of_states": 3.7, "harmonic_mean": 3.6}}}, "notes_on_the_results": {"notes_with_values_in_HSE06_unless_they_name_another_method": ["This N_O(+2) lies 1.31 eV above the lowest that was found at that charge, which lies on site 1 of O's 3 kinds (3 Ga at a mean 1.91 Å in the crystal). The level between the two charges' lowest states, which needs a change of site, is at 1.24 eV from the valence band's edge.", "In HSE06 the level lies outside the gap, so one of the two charges would give up its carrier to a band.", "In HISS the carrier changes its orbital on the defect between the minima. The curves keep to one orbital, so barriers beyond that change are less sure.", "In r²SCAN a carrier spread over the cell on relaxing, so there are no values."]}, "run_times": ["HSE06 relaxation and search for lower electronic states in our DFT code, 4 runs (170 atoms): 26 to 52 s each on one H200.", "HSE06 in our DFT code: both charges' relaxations, the points of both curves, and the searches for lower electronic states (170 atoms): 208 s on one H200.", "HSE06 relaxation of the perfect supercell, and band edges in the primitive cell, in our DFT code (170 atoms): 19 s on one H200.", "HSE06 electron–phonon couplings with the band edges in our DFT code (170 atoms): 123 s on one H200.", "DD-r²SCAN in our DFT code: both charges' relaxations, the points of both curves, and the searches for lower electronic states (170 atoms): 241 s on one H200.", "DD-r²SCAN relaxation of the perfect supercell, and band edges in the primitive cell, in our DFT code (170 atoms): 17 s on one H200.", "HISS in our DFT code: both charges' relaxations, the points of both curves, and the searches for lower electronic states (170 atoms): 305 s on one H200.", "HISS relaxation of the perfect supercell, and band edges in the primitive cell, in our DFT code (170 atoms): 51 s on one H200.", "r²SCAN in our DFT code: both charges' relaxations, the points of both curves, and the searches for lower electronic states (170 atoms): 547 s on 32 vCPUs (Intel Xeon).", "r²SCAN relaxation of the perfect supercell, and band edges in the primitive cell, in our DFT code (170 atoms): 20 s on 32 vCPUs (AMD EPYC)."]}